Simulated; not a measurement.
{"formula": "Eu2PtH4", "space_group": "I4/mmm", "property": "band gap", "method": {"name": "HSE06, without phonons or spin–orbit coupling", "program": "our DFT code", "known_error": "In our tests on three rock-salt chalcogenides of divalent europium, HSE06's gap was 1 to 1.5 eV narrower than the measured one, and we have no test on its other compounds."}, "notes": ["The least direct gap is taken within one spin.", "With divalent europium this gap depends on the code: VASP's is usually about 0.3 eV narrower than our DFT code's.", "HSE06's band edges were sought on its k-mesh, at points where the ground state's bands lie at or near their edges, and where its own levels pointed to a narrower gap. So a place that symmetry doesn't fix is usually taken from those bands, and is only rough.", "HSE06 with spin–orbit coupling isn't set up here for magnets.", "Spin–orbit coupling, which is left out, may change this gap.", "Coordinates of k are in the reciprocal axes of the conventional cell.", "The remaining notes are on the crystal's structure and ground state.", "r²SCAN can make the volume of a compound of divalent Eu 5% too small.", "r²SCAN can choose the wrong magnetic order in a metal."], "caution": "The crystal's structure or ground state is in some doubt; see the notes after the results.", "values": {"band_gap_eV": 0.46, "gap_type": "indirect", "valence_top_at": "zone-boundary point k = (0, 0, 1)", "conduction_bottom_at": "near k = (0.52, 0.21, 0.03)", "least_direct_gap_eV": 0.71, "least_direct_gap_at": "near k = (0.52, 0.21, 0.03)", "band_gap_with_spin_orbit_eV": null}, "structure": {"cell": {"a": 3.731, "c": 13.515}, "sites": [["Eu", "4e", 0, 0, 0.3587], ["Pt", "2a", 0, 0, 0], ["H", "4d", 0, 0.5, 0.25], ["H", "4e", 0, 0, 0.1225]], "relaxed_in": "r²SCAN", "starting_structure": "a guess, made by putting other elements into another crystal's structure, and relaxing or resizing it with learned potentials"}, "ground_state": {"method": "r²SCAN", "program": "our DFT code", "energy_above_hull_meV_per_atom": 0, "band_gap_eV": 0.0, "band_gap_with_spin_orbit_eV": 0.0, "magnetic_order": "ferromagnetic", "kind_of_order_is_decided_in_this_method": false}, "notes_on_the_results": {"notes": ["Both edges belong to the majority spin.", "The remaining notes are on the crystal's structure and ground state.", "The magnetic order is undecided, since the lowest states are too close to rank with confidence.", "r²SCAN puts europium's filled 4f states too high, which often closes a gap, and then makes its magnetic order unreliable. In that functional the crystal's electrons nearly fill whole bands, so the real one may well be a semiconductor.", "Spin–orbit coupling takes the ground state's density of states at the Fermi level from 0.67 to 1.50 per eV per atom. So large a change may come from a sharp peak, and is then unreliable."]}, "run_times": {"this_property": ["Our DFT code, HSE06 single point with band energies, 4 runs (7 atoms, 147 k-points, spin-polarised): from 13 s (bands at 9 k-points) to 41 s (bands at 15 k-points) on 16 vCPUs, summing to 1.8 min.", "Our DFT code, PBEsol+U single point, 2 runs (7 atoms, 32 k-points, spin-polarised): 5 to 8 s each on 4 vCPUs (Intel Xeon).", "Our DFT code, PBEsol+U search for the lowest filling of the orbitals (7 atoms, 32 k-points, spin-polarised, light settings): 4 s on 4 vCPUs (Intel Xeon).", "Together these used 30 vCPU-minutes."]}}